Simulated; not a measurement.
{"material": "amorphous SiO₂/largely crystalline HfO₂ with an oxide layer of 50% Al and 50% La", "family": "dipole layers between amorphous silica and largely crystalline hafnia", "design": {"dopant": "Al", "codopant": "La", "share": 50}, "added_cations_1e14_per_cm2": {"Al": 3.63, "La": 3.63}, "method": "Learned potentials made this structure. NEP89 quenched the two films, and PET-MAD relaxed them, and then, with every mass set to 25 u, melted the middle of the stack at 5000 K, held it at 3200 K for 4.5 ps, cooled it to 1400 K in 9 ps and then to 100 K, and relaxed it. r²SCAN at 500 eV (PAW, Γ point, dipole correction) then relaxed it for up to 12 steps, towards 0.12 eV/Å. Atoms tagged 0 stayed where the potentials put them, and those tagged 2 moved as one body. The undoped stacks' and crystalline oxides' values were calculated beforehand in the DFT code, with the same PAW files. A threshold shift is the vacuum step of a blank, which is the same stack with a layer of HfO₂, less this stack's.", "check_against_measurements": "This method missed its check: for six elements, differences between mean shifts were 0.32 V off, where 0.25 was allowed and predicting no change gives 0.44. That supports a large change's direction, and not its size. The other quantities are unchecked. Measured with Al alone, in other stacks: +40 mV for each 10¹⁴/cm² (Suarez-Segovia et al., IEEE Electron Device Letters), and +0.12 V for 0.56 nm of its oxide (Zheng et al., IEEE Transactions on Electron Devices, 2022).", "limits": "There is no silicon channel, gate metal or fixed charge, and the layer was put at the interface by hand. The potentials have no explicit long-range electrostatics. PET-MAD's energies favour large dipoles more than r²SCAN's do, so it probably exaggerates differences between layers. The slab's free faces can set its gap. The melt's height is fixed by an assumed volume for each oxide, which the added thickness mostly repeats.", "note": "This is one small glass. Its step scatters from glass to glass by 0.6 to 1.2 V, depending on the layer, so only the mean of many is a prediction. A state's shares are as the DFT code divides it among the atoms, and another division would give other shares.", "zero_of_the_shifts": "The blank only adds HfO₂ to HfO₂, which should shift nothing, yet its vacuum step lies 0.26 ± 0.05 V from that of the stack with no layer, for an unknown cause. So the zero of these shifts is unsure by about that much, and those from the blank were mostly more negative than the measured ones.", "threshold_shift_of_all_cells_V": {"mean": -0.405, "standard_error": 0.08, "cells": 128, "mean_from_the_stack_with_no_layer": -0.14}, "r2SCAN": {"vacuum_step_hafnia_less_silica_eV": -1.327, "slab_gap_eV": 4.426, "highest_filled_state_shares": {"Si": 0.0, "O": 0.94, "Hf": 0.04, "Al": 0.01, "La": 0.01}, "lowest_empty_state_shares": {"Si": 0.0, "O": 0.42, "Hf": 0.54, "Al": 0.0, "La": 0.04}, "threshold_shift_V": -0.147, "largest_force_left_eV_per_angstrom": 0.118, "dopants": {"Al": {"effective_coordination_number": 4.12, "oxygen_bond_angstrom": 1.786, "share_of_its_oxygens_on_Si": 0.46, "share_of_its_oxygens_on_Hf": 0.46}, "La": {"effective_coordination_number": 5.7, "oxygen_bond_angstrom": 2.473, "share_of_its_oxygens_on_Si": 0.41, "share_of_its_oxygens_on_Hf": 0.64}}, "Si_O_Si_bridges": 41, "oxygens_on_one_Si": 14, "O_O_bonds": 0}, "structure_from_the_learned_potentials": {"cell_angstrom": [10.5, 10.5, 29.0], "elements": "Si Si O O O O O Si O O Si O O O Si O O O Si O O Si Si O O O O Si O O O O Si O Si O Si O Si O O O O O Si O Si Si Si O O Si Si O O O O O O Si O O O O O Si O Si Si O Si O O O O Hf O Hf Hf Hf O O O O O O Hf Hf Hf O O O Hf Hf Hf O O O O O Hf O O O O Hf Hf O O Hf O Hf O O O Hf Hf O O O Hf Hf O O Hf O Hf Hf O Hf O Hf O O O O O O O O O O O O O O Al La O Al O O La O Al O O O O Al O O La La", "tags": "00011101010000001100100100011011000111101101111110000000010110110001011022212212211211211212211211212222111122221212121212111122212211111111222211111111111111111111", "positions_angstrom": [[7.484, 8.54, 6.204], [7.099, 0.85, 6.193], [1.597, 6.34, 5.862], [7.277, 8.353, 11.271], [7.532, 5.853, 12.357], [7.548, 0.409, 12.146], [4.735, 9.194, 8.871], [2.394, 7.416, 11.22], [6.748, 2.186, 5.326], [1.272, 7.665, 12.378], [2.865, 2.581, 6.329], [6.34, 3.605, 7.437], [8.898, 7.745, 6.251], [1.711, 3.65, 5.892], [1.023, 4.974, 6.503], [5.766, 0.5, 7.092], [3.13, 3.564, 12.835], [7.472, 2.142, 14.316], [5.43, 6.338, 5.968], [4.28, 2.982, 5.689], [5.304, 9.784, 11.699], [6.027, 9.98, 8.343], [9.657, 0.68, 8.023], [9.815, 4.476, 12.859], [5.428, 6.012, 7.583], [2.886, 7.628, 7.819], [1.308, 4.886, 8.105], [4.298, 3.347, 11.813], [1.694, 6.349, 10.22], [9.919, 5.189, 6.312], [6.79, 0.09, 9.636], [5.474, 0.455, 14.522], [6.574, 5.019, 8.22], [10.076, 2.051, 8.817], [5.82, 3.424, 5.896], [1.702, 1.605, 10.114], [6.913, 9.876, 11.098], [5.046, 1.831, 12.161], [0.649, 3.139, 16.836], [6.456, 7.503, 5.538], [3.983, 0.85, 10.06], [10.127, 4.793, 10.185], [7.07, 8.876, 7.752], [7.269, 7.332, 15.073], [6.937, 4.726, 11.327], [6.46, 5.079, 9.821], [9.623, 3.798, 11.414], [4.171, 0.426, 11.614], [0.969, 7.471, 13.945], [3.097, 2.569, 7.928], [2.08, 8.963, 5.733], [1.762, 10.338, 6.563], [2.645, 7.499, 6.214], [8.332, 1.097, 7.213], [2.472, 10.2, 8.007], [7.482, 9.965, 5.392], [10.321, 6.966, 8.262], [2.594, 8.737, 10.249], [4.007, 6.961, 5.525], [0.568, 5.776, 9.246], [3.089, 0.111, 12.738], [2.395, 1.121, 5.808], [9.979, 10.407, 9.543], [3.779, 3.349, 10.284], [0.201, 0.15, 6.892], [9.241, 6.435, 7.141], [7.943, 5.784, 7.832], [0.117, 1.369, 10.144], [3.154, 8.936, 8.74], [3.781, 6.978, 11.887], [3.086, 2.107, 9.482], [5.884, 4.93, 5.24], [5.544, 4.262, 21.744], [5.547, 7.763, 21.737], [8.072, 0.769, 21.938], [5.684, 7.659, 19.614], [8.069, 7.767, 21.935], [4.288, 0.762, 23.321], [3.424, 2.102, 17.42], [9.538, 4.265, 23.333], [2.818, 7.759, 21.928], [8.216, 4.785, 15.103], [4.408, 6.092, 19.516], [0.297, 0.775, 21.74], [7.677, 2.874, 16.64], [4.229, 9.021, 19.535], [4.289, 4.26, 23.326], [2.513, 7.912, 16.296], [0.407, 7.545, 19.572], [5.578, 2.514, 23.701], [6.938, 2.86, 20.036], [0.294, 4.262, 21.75], [9.538, 7.766, 23.322], [6.432, 1.341, 16.175], [2.81, 5.445, 18.504], [3.138, 2.508, 23.755], [6.79, 9.609, 19.999], [7.677, 10.455, 16.765], [0.33, 9.517, 23.684], [10.164, 2.251, 11.42], [1.706, 9.513, 22.216], [0.296, 7.761, 21.739], [2.822, 0.765, 21.93], [3.139, 9.51, 23.742], [1.682, 5.997, 20.088], [8.233, 9.928, 18.52], [5.818, 4.41, 19.447], [5.546, 4.337, 12.082], [8.388, 6.02, 23.754], [9.541, 0.766, 23.324], [5.549, 0.772, 21.742], [1.702, 2.512, 22.229], [9.513, 6.117, 19.308], [5.578, 9.513, 23.688], [1.136, 2.631, 20.172], [6.954, 6.015, 22.226], [0.933, 0.838, 19.441], [8.07, 4.266, 21.947], [4.388, 8.276, 15.053], [3.14, 6.015, 23.752], [3.43, 10.384, 14.758], [6.957, 9.517, 22.225], [4.002, 3.707, 18.696], [2.15, 3.938, 16.902], [4.816, 0.31, 19.724], [3.078, 1.053, 19.161], [4.287, 7.76, 23.316], [1.702, 6.01, 22.229], [8.391, 9.516, 23.753], [5.686, 7.158, 16.143], [0.328, 6.017, 23.7], [6.954, 2.516, 22.231], [9.45, 0.869, 19.073], [6.871, 6.004, 20.165], [5.293, 1.003, 17.89], [3.782, 6.424, 16.98], [1.285, 9.422, 20.057], [9.555, 8.519, 18.29], [5.103, 3.036, 16.224], [3.064, 1.661, 15.461], [8.39, 2.515, 23.76], [5.578, 6.014, 23.693], [0.33, 2.512, 23.703], [2.818, 4.261, 21.944], [6.614, 5.168, 17.616], [8.009, 3.547, 11.196], [6.485, 4.246, 16.101], [8.859, 6.462, 17.078], [1.396, 7.072, 17.787], [6.495, 1.236, 13.21], [1.205, 1.766, 17.557], [6.626, 7.903, 17.844], [9.479, 3.793, 19.792], [9.946, 6.963, 14.231], [8.738, 3.074, 15.176], [10.444, 2.828, 15.423], [1.477, 8.847, 14.737], [3.009, 9.773, 16.674], [10.181, 4.154, 17.633], [8.814, 5.719, 13.651], [5.473, 5.384, 15.108], [1.952, 6.441, 14.793], [5.785, 7.519, 12.81], [3.327, 4.476, 14.821]]}, "structure_after_r2SCAN": {"cell_angstrom": [10.5, 10.5, 29.0], "elements": "Si Si O O O O O Si O O Si O O O Si O O O Si O O Si Si O O O O Si O O O O Si O Si O Si O Si O O O O O Si O Si Si Si O O Si Si O O O O O O Si O O O O O Si O Si Si O Si O O O O Hf O Hf Hf Hf O O O O O O Hf Hf Hf O O O Hf Hf Hf O O O O O Hf O O O O Hf Hf O O Hf O Hf O O O Hf Hf O O O Hf Hf O O Hf O Hf Hf O Hf O Hf O O O O O O O O O O O O O O Al La O Al O O La O Al O O O O Al O O La La", "tags": "00011101010000001100100100011011000111101101111110000000010110110001011022212212211211211212211211212222111122221212121212111122212211111111222211111111111111111111", "positions_angstrom": [[7.484, 8.54, 6.204], [7.099, 0.85, 6.193], [1.597, 6.34, 5.862], [7.291, 8.585, 11.442], [7.414, 6.064, 12.165], [7.459, 0.702, 12.144], [4.735, 9.194, 8.871], [2.236, 7.49, 11.244], [6.748, 2.186, 5.326], [0.988, 7.998, 12.161], [2.865, 2.581, 6.329], [6.34, 3.605, 7.437], [8.898, 7.745, 6.251], [1.711, 3.65, 5.892], [1.023, 4.974, 6.503], [5.766, 0.5, 7.092], [3.007, 3.743, 12.779], [7.27, 2.705, 14.2], [5.43, 6.338, 5.968], [4.28, 2.982, 5.689], [5.251, 9.971, 11.722], [6.027, 9.98, 8.343], [9.657, 0.68, 8.023], [9.738, 4.703, 12.718], [5.428, 6.012, 7.583], [2.886, 7.628, 7.819], [1.308, 4.886, 8.105], [4.177, 3.528, 11.769], [1.617, 6.344, 10.273], [9.919, 5.189, 6.312], [6.772, 0.132, 9.629], [5.328, 1.02, 14.479], [6.574, 5.019, 8.22], [10.076, 2.051, 8.817], [5.82, 3.424, 5.896], [1.669, 1.647, 10.146], [6.882, 10.076, 11.161], [4.986, 2.047, 12.054], [0.364, 3.951, 16.626], [6.456, 7.503, 5.538], [3.977, 0.945, 9.993], [10.035, 4.791, 10.083], [7.07, 8.876, 7.752], [7.026, 8.092, 15.18], [6.827, 4.834, 11.3], [6.363, 5.088, 9.79], [9.528, 3.871, 11.352], [4.138, 0.622, 11.566], [0.604, 7.937, 13.717], [3.097, 2.569, 7.928], [2.08, 8.963, 5.733], [1.762, 10.338, 6.563], [2.645, 7.499, 6.214], [8.332, 1.097, 7.213], [2.472, 10.2, 8.007], [7.482, 9.965, 5.392], [10.321, 6.966, 8.262], [2.624, 8.73, 10.245], [4.007, 6.961, 5.525], [0.544, 5.776, 9.234], [2.984, 0.423, 12.638], [2.395, 1.121, 5.808], [9.952, 10.426, 9.567], [3.664, 3.471, 10.242], [0.201, 0.15, 6.892], [9.241, 6.435, 7.141], [7.943, 5.784, 7.832], [0.08, 1.397, 10.166], [3.154, 8.936, 8.74], [3.484, 7.01, 12.141], [3.032, 2.178, 9.478], [5.884, 4.93, 5.24], [5.128, 5.18, 21.553], [5.13, 8.68, 21.547], [7.655, 1.686, 21.747], [5.216, 8.579, 19.465], [7.652, 8.685, 21.744], [3.871, 1.68, 23.13], [3.089, 2.957, 17.246], [9.121, 5.182, 23.142], [2.401, 8.677, 21.738], [7.93, 5.392, 14.843], [3.984, 6.992, 19.268], [-0.119, 1.693, 21.549], [7.347, 3.681, 16.515], [3.786, 9.958, 19.471], [3.873, 5.178, 23.136], [2.121, 8.547, 15.996], [0.032, 8.417, 19.342], [5.161, 3.432, 23.51], [6.526, 3.786, 19.83], [-0.123, 5.18, 21.559], [9.121, 8.683, 23.131], [6.078, 2.164, 16.057], [2.406, 6.244, 18.296], [2.722, 3.426, 23.565], [6.394, 10.521, 19.837], [7.381, 11.341, 16.641], [-0.087, 10.435, 23.493], [10.078, 2.329, 11.398], [1.29, 10.431, 22.026], [-0.121, 8.679, 21.549], [2.405, 1.683, 21.74], [2.722, 10.428, 23.551], [1.301, 6.89, 19.887], [7.883, 10.784, 18.378], [5.438, 5.336, 19.229], [5.423, 4.525, 12.067], [7.972, 6.938, 23.564], [9.125, 1.684, 23.134], [5.132, 1.69, 21.551], [1.285, 3.43, 22.039], [9.143, 6.994, 19.06], [5.161, 10.431, 23.498], [0.748, 3.543, 19.968], [6.537, 6.933, 22.036], [0.56, 1.73, 19.262], [7.653, 5.183, 21.756], [4.094, 8.931, 14.881], [2.723, 6.933, 23.562], [3.327, 11.021, 14.65], [6.54, 10.435, 22.034], [3.646, 4.57, 18.521], [1.869, 4.706, 16.602], [4.441, 1.219, 19.566], [2.709, 1.943, 18.991], [3.87, 8.678, 23.126], [1.285, 6.927, 22.038], [7.974, 10.434, 23.562], [5.346, 7.884, 16.13], [-0.088, 6.935, 23.51], [6.537, 3.434, 22.041], [9.084, 1.739, 18.898], [6.443, 6.932, 19.971], [4.908, 1.842, 17.706], [3.408, 7.101, 16.74], [0.868, 10.31, 19.864], [9.183, 9.374, 18.052], [4.829, 3.91, 16.007], [2.946, 2.306, 15.353], [7.973, 3.433, 23.57], [5.161, 6.932, 23.502], [-0.087, 3.43, 23.513], [2.402, 5.179, 21.753], [6.237, 6.087, 17.342], [7.898, 3.64, 11.231], [6.235, 5.067, 15.87], [8.697, 7.36, 16.66], [0.985, 7.839, 17.536], [6.438, 1.612, 13.162], [0.892, 2.59, 17.376], [6.092, 8.885, 17.712], [9.1, 4.733, 19.564], [9.597, 7.377, 13.951], [8.436, 3.692, 15.086], [10.138, 3.519, 15.267], [0.91, 9.321, 14.522], [2.604, 10.377, 16.415], [9.936, 5.013, 17.406], [8.733, 5.989, 13.351], [5.257, 6.19, 14.802], [1.596, 6.956, 14.589], [5.653, 7.725, 12.836], [3.136, 5.172, 14.48]]}, "run_times": ["melt and quench of 2 cells with the learned potential PET-MAD, 64 runs (164 atoms): 2,289 to 4,539 s each on 4 vCPUs (AMD EPYC, Intel Xeon).", "r²SCAN relaxation, 128 runs (164 atoms): 127 to 995 s each on 16 vCPUs (AMD EPYC, Intel Xeon).", "HSE06 single point, 4 runs (164 atoms): 463 to 758 s each on 16 vCPUs (AMD EPYC)."]}